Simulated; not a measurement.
{"formula": "TlAlTiO4", "space_group": "Imm2", "property": "refractive index and optical absorption", "method": {"name": "r²SCAN by independent particles, moved to HSE06's gap, without excitons, local fields, phonons or spin–orbit coupling", "program": "dft", "known_error": "In our tests on 54 crystals with direct gaps over 1.2 eV, it missed the refractive index measured below the gap by 3% on average, while Abbe numbers were about a quarter too high, and absorption near the edge was often only half the measured."}, "notes": ["If p, d or f levels of Tl form a band edge, spin–orbit coupling mixes them, which can brighten a weak or forbidden transition, though not one that parity forbids, and can shrink the spread between polarisations.", "The onsets share the error of HSE06's gap. In our tests on 35 oxides of early transition metals to which it gave over 4 eV, HSE06's gap was always wider than the measured one, mostly an edge of absorption, by 1.0 eV on average.", "Coordinates of k are in the reciprocal axes of the conventional cell.", "The remaining notes are on the crystal's structure and ground state.", "In a wide-gap oxide of Ti, V, Nb, Ta, Mo or W, the gap in r²SCAN is typically 0 to 15% below the measured edge of absorption, by our tests.", "With spin–orbit coupling a gap in r²SCAN is usually too narrow, so it needn't be nearer the real one than the gap without."], "caution": "Some of these results are doubtful; see the notes after them.", "structure": {"cell": {"a": 5.708, "b": 8.396, "c": 9.946}, "sites": [["Tl", "2a", 0, 0, 0], ["Tl", "2b", 0, 0.5, 0.1586], ["Al", "4d", 0, 0.1939, 0.395], ["Ti", "4d", 0, 0.2845, 0.7393], ["O", "2a", 0, 0, 0.3461], ["O", "2b", 0, 0.5, 0.7422], ["O", "4d", 0, 0.2187, 0.5698], ["O", "8e", 0.2457, 0.2978, 0.3267]], "relaxed_in": "r²SCAN", "starting_structure": "a calculated one, made by putting other elements into a structure from the Materials Project or the Crystallography Open Database and relaxing it with the learned potential PET-OMat"}, "values": {"refractive_index_at_long_wavelengths": 1.87, "electronic_permittivity": 3.5, "refractive_index_at_589_nm": 1.91, "refractive_index_at_589_nm_by_polarisation": {"along a": 1.88, "along b": 1.92, "along c": 1.93}, "birefringence_at_long_wavelengths": 0.043, "birefringence_at_589_nm": 0.047, "abbe_number": 29, "onset_of_direct_absorption_at_1_per_μm_eV": 5.17, "onset_above_band_gap_eV": 0.62, "onset_of_direct_absorption_at_10_per_μm_eV": 5.65, "direct_absorption_at_589_nm_per_μm": 0, "efficiency_of_an_ideal_solar_cell_0.5_μm_thick_by_direct_absorption_percent": 0.0}, "ground_state": {"method": "r²SCAN", "program": "dft", "energy_above_hull_meV_per_atom": 49, "magnetic_order": "none"}, "notes_on_the_results": {"notes": ["Every transition is moved up by 0.98 eV, which makes the least direct gap 4.59 eV, as in HSE06. The band gap in HSE06 is 4.55 eV, and without phonons nothing is absorbed between the two.", "The transition across r²SCAN's least direct gap, at the zone-boundary point k = (0, 0, 1), is forbidden or nearly so: its Kane energy 2|p|²/m is under 0.01 eV. The first transition at that point whose mean Kane energy is 1 eV or more lies 1.03 eV higher.", "Direct absorption that is under 1 per μm, but can still matter in a thick piece, begins at the least direct gap of 4.59 eV.", "Some polarisation reaches 1 per μm at 5.12 eV, and at 5.24 eV all of them do, a spread of 0.12 eV. By axis, it is first reached at 5.24 eV along a, 5.12 eV along b and 5.24 eV along c.", "Up to 12 eV, the mean ε₂, smoothed by 0.1 eV, has peaks of 5.9 at 7.1 eV and 4.3 at 9.2 eV.", "Spin–orbit coupling, which is left out, narrows the least direct gap by 0.18 eV, and may move the onsets by as much."]}, "run_times": {"this_property": ["HSE06 single point (14 atoms, 32 k-points): 12 s on 16 vCPUs (Intel Xeon).", "r²SCAN single point with independent-particle optics (14 atoms, 75 k-points, 111 bands, k·p interpolation between the k-points): 97 s on 4 vCPUs (Intel Xeon).", "r²SCAN single point with independent-particle optics (14 atoms, 75 k-points, 1 k-point for the optics, 37 empty bands): 35 s on 4 vCPUs (Intel Xeon).", "Together these used 12 vCPU-minutes."]}}